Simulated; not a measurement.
{"formula": "Hg2SnF6", "space_group": "P-1", "property": "Mössbauer parameters", "of": {"nucleus": "119Sn"}, "method": {"name": "r²SCAN+rVV10", "program": "dft", "known_error": "In our tests its isomer shifts missed 27 measured ones by 0.12 mm/s on average, and its splittings were typically a quarter off, and too large for tin(II)."}, "notes": ["The parameters are for atoms at rest. Velocities are for the γ ray of 23.87 keV. The splitting has the sign of eQVzz, for the excited level's tabulated quadrupole moment Q of −132 mb (Stone, IAEA, INDC(NDS)-0833, 2021).", "The isomer shift is against CaSnO₃ or SnO₂, from the density at the nucleus by a straight line that is fitted to the measured shifts of 27 sites. How well it ranks similar crystals hasn't been tested.", "Spin–orbit coupling is left out, which can move the gradients at and beside Hg and Sn. In our tests it moved some heavy elements' by next to nothing, and Bi's in Bi₂Se₃ by over half.", "The remaining notes are on the crystal's structure and ground state.", "The gap of a halide in r²SCAN+rVV10 is typically 25 to 35% too narrow, by our tests."], "caution": "The crystal's structure or ground state is in some doubt; see the notes after the results.", "structure": {"cell": {"a": 5.176, "b": 5.853, "c": 4.986, "alpha": 79.82, "beta": 95.21, "gamma": 77.13}, "sites": [["Hg", "2i", 0.3824, 0.3493, 0.4277], ["Sn", "1a", 0, 0, 0], ["F", "2i", 0.0568, 0.3013, 0.796], ["F", "2i", 0.1924, 0.062, 0.3402], ["F", "2i", 0.3443, 0.8214, 0.9292]], "relaxed_in": "r²SCAN+rVV10", "starting_structure": "a guess, made by putting other elements into another crystal's structure, and relaxing or resizing it with learned potentials"}, "values": {"sites": {"Sn": {"isomer_shift_mm_per_s": -0.21, "quadrupole_splitting_mm_per_s": -0.83, "Vzz_1e21_V_per_m2": 9.7, "asymmetry": 0.4, "Vzz_axis": "towards a neighbouring F"}}}, "ground_state": {"method": "r²SCAN+rVV10", "program": "dft", "energy_above_hull_meV_per_atom": 0, "magnetic_order": "none"}, "notes_on_the_results": {"notes": ["By Löwdin's projections, Sn's valence shell holds 0.73 s and 1.23 p electrons, of which the p orbital along the axis of Vzz holds 0.41 electrons, and the two across it 0.41 each on average. These counts move charge from anions to cations, so they compare only between sites with like neighbours, and to about 0.03 electron. In our tests an imbalance of under 0.2 electron followed the gradient poorly. In a few test crystals an s electron was worth about +3.6 mm/s of shift, and a p electron −0.4.", "The remaining notes are on the crystal's structure and ground state.", "The crystal's relaxation moved far from the starting structure."]}, "run_times": {"this_property": ["r²SCAN+rVV10 single point with electric field gradients (9 atoms, 280 k-points): 12 s on 16 vCPUs (Intel Xeon).", "r²SCAN+rVV10 single point (9 atoms, 280 k-points): 8 s on 16 vCPUs (AMD EPYC).", "Together these used 5.3 vCPU-minutes."]}}